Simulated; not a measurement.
{"formula": "Li4HfIrO6", "space_group": "C2", "property": "Mössbauer parameters", "of": {"nucleus": "193Ir"}, "method": {"name": "r²SCAN", "program": "dft", "known_error": "These runs use the DFT code's usual PAW data, as the ground state did."}, "notes": ["The hyperfine field rests on the calculated magnetic order, leaves out its orbital and dipolar parts, which can be as large, and isn't given as a value. It has hardly been tested at this nucleus, and may be several times off.", "Spin–orbit coupling is left out, which can move the gradients at and beside Hf and Ir. In our tests it moved some heavy elements' by next to nothing, and Bi's in Bi₂Se₃ by over half.", "The gradients are those of the magnetic state, whose order, uneven filling of the orbitals or slight distortion can give a site a gradient or an asymmetry that the structure's symmetry forbids.", "The gradient at Ir depends on how its open d shell is filled, which spin–orbit coupling, left out here, can change. In our tests on four salts of Fe with nearly degenerate d orbitals, the splittings were mostly 1.6 to 3 times too large.", "The remaining notes are on the crystal's structure and ground state.", "The magnetic orders were compared without spin–orbit coupling, which is strong on Ir, and can change which is lowest.", "r²SCAN can choose the wrong magnetic order, or give one to a crystal that really has none."], "caution": "The crystal's structure or ground state is in some doubt; see the notes after the results.", "structure": {"cell": {"a": 5.183, "b": 8.919, "c": 5.192, "beta": 108.77}, "sites": [["Li", "2a", 0, 0, 0], ["Li", "2a", 0, 0.3107, 0], ["Li", "2a", 0, 0.6343, 0], ["Li", "2b", 0, 0.153, 0.5], ["Hf", "2b", 0, 0.8125, 0.5], ["Ir", "2b", 0, 0.4881, 0.5], ["O", "4c", 0.2407, 0.6496, 0.749], ["O", "4c", 0.2455, 0.4837, 0.2696], ["O", "4c", 0.2453, 0.3283, 0.7364]], "relaxed_in": "r²SCAN", "starting_structure": "a calculated one from the Open Quantum Materials Database"}, "values": {"sites": {"Ir": {"isomer_shift_mm_per_s": -1.06, "quadrupole_splitting_mm_per_s": -5.45, "Vzz_1e21_V_per_m2": -34.0, "asymmetry": 0.49, "Vzz_axis": "along b", "contact_hyperfine_field_T": null}}}, "ground_state": {"method": "r²SCAN", "program": "dft", "energy_above_hull_meV_per_atom": 42, "magnetic_order": "antiferromagnetic"}, "notes_on_the_results": {"notes": ["The parameters are for atoms at rest. Velocities are for the γ ray of 73 keV. The splitting has the sign of eQVzz, for the ground level's tabulated quadrupole moment Q of +751 mb (Stone, IAEA, INDC(NDS)-0833, 2021).", "At Ir the calculation gives a contact hyperfine field of size 32.3 T.", "By Löwdin's projections in the DFT code, Ir's d orbitals hold 7.07 electrons, and dxy + dx²−y² − (dxz + dyz)/2 − dz² is −0.52, with z along the axis of Vzz. These counts move charge from anions to cations, so they compare only between sites with like neighbours, and to about 0.03 electron. A positive imbalance makes Vzz more positive, but uneven p orbitals, which aren't counted, often outweigh it.", "The isomer shift is against Ir metal, from the density at the nucleus by a straight line that is fitted to the measured shifts of 7 sites. So few sites make the known error itself unsure, and five of them are complex ions, which we calculated in salts of our own choice.", "The remaining notes are on the crystal's structure and ground state.", "Without a U, the gap in r²SCAN of a compound with moments on an open d shell can be several times too narrow.", "We don't give the band gap with spin–orbit coupling, which is in doubt."]}, "run_times": {"this_property": ["r²SCAN single point with electric field gradients (24 atoms, 450 k-points, spin-polarised): 7.2 min on 16 vCPUs (Intel Xeon).", "r²SCAN single point (24 atoms, 450 k-points, spin-polarised): 3.1 min on 16 vCPUs (AMD EPYC).", "Together these used 2.7 vCPU-hours."]}}